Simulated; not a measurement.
{"formula": "TcCl3", "space_group": "R-3m", "property": "electric field gradients and quadrupole couplings", "method": {"name": "r²SCAN+rVV10", "program": "dft", "known_error": "In our tests on 74 crystals, none a known magnet or with a U, 83 quadrupole couplings lay typically 10% from the measured ones, but small ones can be far off, and in four salts with nearly degenerate d orbitals Fe's Mössbauer splittings were mostly 1.6 to 3 times too large."}, "notes": ["The gradients are for atoms at rest. Vzz is the tensor's principal value of largest size. A coupling is the size of eQVzz/h, for the isotope's tabulated quadrupole moment Q (Stone, IAEA, INDC(NDS)-0833, 2021). A site's number counts its element's sites in the structure's order.", "The remaining notes are on the crystal's structure and ground state.", "Without a U, the gap in r²SCAN+rVV10 of a compound with moments on an open d shell can be several times too narrow.", "r²SCAN+rVV10 can choose the wrong magnetic order, or give one to a crystal that really has none."], "caution": "The crystal's structure or ground state is in some doubt; see the notes after the results.", "structure": {"cell": {"a": 10.191, "c": 19.999}, "sites": [["Tc", "18h", 0.0797, 0.9203, 0.2731], ["Cl", "18h", 0.1051, 0.8949, 0.1632], ["Cl", "18h", 0.1056, 0.8944, 0.3898], ["Cl", "18h", 0.1556, 0.8444, 0.7239]], "relaxed_in": "r²SCAN+rVV10", "starting_structure": "a measured one from the Crystallography Open Database"}, "values": {"sites": {"Tc": {"Vzz_1e21_V_per_m2": 7.18, "asymmetry": 0.76, "isotope": "99Tc", "quadrupole_coupling_size_MHz": 22.4, "highest_NQR_line_MHz": 3.55}, "Cl1": {"Vzz_1e21_V_per_m2": 14.7, "asymmetry": 0.05, "Vzz_axis": "towards a neighbouring Tc", "isotope": "35Cl", "quadrupole_coupling_size_MHz": 29.1, "highest_NQR_line_MHz": 14.6}, "Cl2": {"Vzz_1e21_V_per_m2": -12.9, "asymmetry": 0.73, "Vzz_axis": "at right angles to c", "isotope": "35Cl", "quadrupole_coupling_size_MHz": 25.5, "highest_NQR_line_MHz": 13.8}, "Cl3": {"Vzz_1e21_V_per_m2": -20.4, "asymmetry": 0.41, "Vzz_axis": "along c", "isotope": "35Cl", "quadrupole_coupling_size_MHz": 40.2, "highest_NQR_line_MHz": 20.7}}}, "ground_state": {"method": "r²SCAN+rVV10", "program": "dft", "energy_above_hull_meV_per_atom": 0, "magnetic_order": "antiferromagnetic"}, "notes_on_the_results": {"notes": ["By Löwdin's projections, Cl1's p orbital along the axis of Vzz holds 1.59 electrons, and the two across it 1.84 each on average; Cl2's p orbital along the axis of Vzz holds 1.92 electrons, and the two across it 1.71 each on average; Cl3's p orbital along the axis of Vzz holds 1.96 electrons, and the two across it 1.65 each on average. These counts move charge from anions to cations, so they compare only between sites with like neighbours, and to about 0.03 electron. In our tests such counts followed large changes of a gradient, but not always those of about 10%.", "The gradients are those of the magnetic state, whose order, uneven filling of the orbitals or slight distortion can give a site a gradient or an asymmetry that the structure's symmetry forbids. Where it makes a site's atoms differ, the largest is given. Vzz runs from −20.4 to −19.2 at Cl3 and from −4.29 to +7.18 at Tc. An NQR line leaves out the hyperfine field of that order, which would split it.", "The remaining notes are on the crystal's structure and ground state.", "In its magnetic order, a distortion strains the crystal by up to 0.4% and shifts atoms by up to 0.04 Å, which is averaged out in the structure that is given."]}, "run_times": {"this_property": ["r²SCAN+rVV10 single point with electric field gradients (24 atoms, 75 k-points, spin-polarised): 2.4 min on 16 vCPUs (AMD EPYC).", "r²SCAN+rVV10 single point (24 atoms, 75 k-points, spin-polarised): 2.5 min on 16 vCPUs (AMD EPYC).", "Together these used 78 vCPU-minutes."]}}